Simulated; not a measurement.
{"material": "amorphous Mg₀.₉Hf₀.₁O₁.₁ on GaN", "family": "amorphous insulators on GaN and silicon carbide", "design": {"channel": "GaN", "host": "Mg", "guest": "Hf", "share": 0.1, "nitrogen": 0}, "what": "one cell of amorphous Mg₀.₉Hf₀.₁O₁.₁", "formula": "Hf6Mg54O66", "method": "Quenched from the melt with the learned potential PET-MAD, which also gave the vibrations, and relaxed with its cell in r²SCAN (our DFT code). The gap with vibrations is from one snapshot, so its difference from the gap at rest is noisy. A gap is at Γ. It passes over one filled level for every 20 anions, and up to as many empty ones that are spread over fewer than ten atoms. The optical permittivity is from r²SCAN in VASP.", "check_against_measurements": {"summary": "Barriers for holes were compared with 18 photoemission values from three groups, mostly of simple oxides on GaN. A change of insulator within one group's values was 0.63 eV off, against 1.03 eV for predicting no change, but among the metal oxides alone it was hardly better than predicting no change. Barriers for electrons failed the same check (1.6 eV off, no better than no change), and oxynitrides, the interface's own dipole and the other properties are unchecked.", "properties": {"barrier for holes": {"bar": "missed, with an error in a change of 0.63 eV, where 0.5 was allowed and predicting no change gives 1.03", "least_change_taken_as_resolved": "0.65 eV"}}, "failed": {"barrier for electrons": "an error in a change of 1.63 eV, against a bar of 0.50 and 1.60 for predicting no change"}}, "known_limit": "Against 12 measured cases on GaN and SiC, ten of this method's conduction edges were within about 0.8 eV, as often high as low. MgO's was about 3 eV too low, and that of an oxide of Al and Ti 1.5 eV too high. So a change in the barrier for electrons between insulators was no better than predicting none.", "caveats": ["By our own rule, a cell is partly crystallised if its cations' strongest Bragg peak is over half a perfect crystal's. Glassy ones have 0.15 to 0.4 of it, and some lie between.", "The hybrid's gaps of these glasses can miss those of real films by about 2 eV either way. Silica's is 9.9 eV against a measured 8.9 (Afanas'ev and Stesmans, 2000), and MgO's barriers on GaN are 2.3 eV for holes and 0.1 for electrons, against a measured 1.2 and 2.8 (Supardan and colleagues, 2019)."], "quench_ps": 14.7, "partly_crystallised": false, "density_g_cm3": 3.986, "optical_permittivity_zz": 3.078, "gap_ev": {"r2scan": 3.718, "hse06": 4.671, "dielectric_dependent_pbe0": 6.104, "dielectric_dependent_pbe0_with_vibrations": 5.812}, "cations": {"Hf": {"anions_around": 6.167, "median_bond_angstrom": 2.113}, "Mg": {"anions_around": 4.926, "median_bond_angstrom": 2.039}}, "largest_force_left_ev_angstrom": 0.076, "structure_from_learned_potential": {"lattice_angstrom": [[11.28, 0.0, 0.0], [0.0, 11.28, 0.0], [0.0, 0.0, 11.28]], "sites_fractional": [["Mg", 0.1489, 0.7276, 0.8567], ["O", 0.5768, 0.3185, 0.4461], ["O", 0.5491, 0.2747, 0.0466], ["O", 0.1653, 0.568, 0.7558], ["O", 0.0459, 0.2182, 0.8653], ["O", 0.5193, 0.8478, 0.4546], ["O", 0.1888, 0.0838, 0.2035], ["Mg", 0.6422, 0.2184, 0.8845], ["O", 0.7762, 0.5922, 0.4267], ["Mg", 0.8888, 0.2729, 0.2598], ["O", 0.6044, 0.7413, 0.2378], ["O", 0.806, 0.5897, 0.7952], ["O", 0.3273, 0.6804, 0.5752], ["O", 0.458, 0.6252, 0.7674], ["Mg", 0.3549, 0.8015, 0.4521], ["O", 0.1146, 0.311, 0.5516], ["Mg", 0.3219, 0.029, 0.5978], ["Mg", 0.1424, 0.6536, 0.3236], ["Mg", 0.9405, 0.8846, 0.9378], ["Mg", 0.0449, 0.4878, 0.1002], ["O", 0.652, 0.9739, 0.1012], ["Mg", 0.004, 0.1946, 0.4657], ["Mg", 0.4927, 0.4159, 0.9634], ["Mg", 0.8056, 0.0686, 0.1004], ["Mg", 0.2824, 0.7597, 0.1597], ["Mg", 0.5319, 0.5906, 0.6119], ["Mg", 0.7961, 0.5686, 0.6135], ["Mg", 0.7927, 0.8138, 0.7063], ["O", 0.1612, 0.5307, 0.4503], ["Mg", 0.0401, 0.9966, 0.1488], ["Mg", 0.1889, 0.3688, 0.3828], ["Mg", 0.9274, 0.7232, 0.445], ["Mg", 0.8277, 0.5597, 0.2481], ["O", 0.9723, 0.6482, 0.2868], ["Mg", 0.6923, 0.3534, 0.118], ["Mg", 0.6868, 0.4576, 0.8132], ["Hf", 0.3271, 0.4912, 0.7559], ["O", 0.1552, 0.8142, 0.6997], ["O", 0.657, 0.0563, 0.4884], ["O", 0.0133, 0.0197, 0.438], ["Mg", 0.8462, 0.6615, 0.9474], ["O", 0.3156, 0.6981, 0.3242], ["Hf", 0.652, 0.7393, 0.4274], ["O", 0.3003, 0.2422, 0.4184], ["Mg", 0.7659, 0.8264, 0.1891], ["O", 0.8947, 0.9146, 0.1119], ["Hf", 0.9106, 0.2897, 0.9791], ["O", 0.9166, 0.3989, 0.667], ["O", 0.7866, 0.843, 0.3653], ["O", 0.0989, 0.9703, 0.9861], ["Mg", 0.3985, 0.2, 0.8185], ["Mg", 0.3111, 0.1041, 0.3208], ["O", 0.9214, 0.1518, 0.6272], ["Mg", 0.1734, 0.367, 0.9198], ["Hf", 0.5787, 0.0522, 0.6675], ["O", 0.4299, 0.9298, 0.6928], ["O", 0.0084, 0.7209, 0.9552], ["O", 0.1606, 0.6142, 0.1412], ["Mg", 0.8001, 0.2844, 0.5991], ["Mg", 0.6776, 0.1985, 0.3805], ["O", 0.7523, 0.3503, 0.9362], ["Mg", 0.0328, 0.2696, 0.6947], ["Mg", 0.8411, 0.0794, 0.7594], ["Mg", 0.0149, 0.7383, 0.1367], ["O", 0.1676, 0.0647, 0.6628], ["O", 0.388, 0.4352, 0.5948], ["O", 0.4252, 0.1685, 0.6382], ["Mg", 0.8281, 0.9823, 0.4666], ["Mg", 0.4154, 0.9334, 0.8821], ["Hf", 0.1278, 0.0632, 0.8403], ["Mg", 0.3385, 0.5505, 0.4561], ["O", 0.2973, 0.0755, 0.9045], ["O", 0.0067, 0.4385, 0.9272], ["O", 0.887, 0.4015, 0.1369], ["Mg", 0.5295, 0.8452, 0.1112], ["Mg", 0.6304, 0.6122, 0.1085], ["O", 0.7816, 0.8106, 0.8828], ["O", 0.3064, 0.7849, 0.8882], ["Mg", 0.2933, 0.499, 0.126], ["O", 0.8888, 0.8602, 0.5768], ["Mg", 0.5209, 0.0004, 0.3928], ["O", 0.9801, 0.966, 0.7821], ["O", 0.6717, 0.7127, 0.6192], ["Mg", 0.6499, 0.4677, 0.4093], ["Mg", 0.1456, 0.6689, 0.5902], ["O", 0.5281, 0.5949, 0.436], ["O", 0.6595, 0.4589, 0.632], ["Mg", 0.6676, 0.9449, 0.9151], ["O", 0.5393, 0.0745, 0.8552], ["Mg", 0.5405, 0.3257, 0.6253], ["O", 0.9594, 0.1696, 0.1159], ["O", 0.7128, 0.9642, 0.7315], ["Mg", 0.2842, 0.28, 0.5902], ["O", 0.5107, 0.3455, 0.8081], ["O", 0.1005, 0.7961, 0.4694], ["Mg", 0.6322, 0.6973, 0.8345], ["Mg", 0.4623, 0.6109, 0.2739], ["O", 0.1745, 0.3651, 0.0919], ["O", 0.4265, 0.6345, 0.1091], ["O", 0.4831, 0.1314, 0.2893], ["O", 0.8016, 0.1213, 0.9284], ["O", 0.3043, 0.9708, 0.4332], ["O", 0.657, 0.4834, 0.2277], ["O", 0.6024, 0.5561, 0.9454], ["Mg", 0.1154, 0.2331, 0.1764], ["Mg", 0.5692, 0.1298, 0.1405], ["O", 0.2581, 0.3174, 0.7731], ["Mg", 0.4406, 0.3077, 0.345], ["Mg", 0.9769, 0.5296, 0.7711], ["O", 0.1292, 0.8498, 0.2067], ["Hf", 0.0499, 0.9252, 0.605], ["O", 0.7991, 0.6676, 0.1111], ["O", 0.543, 0.8137, 0.9345], ["O", 0.3763, 0.905, 0.1175], ["Mg", 0.4251, 0.6675, 0.9414], ["O", 0.0501, 0.2929, 0.3198], ["O", 0.7286, 0.1976, 0.2058], ["Mg", 0.2544, 0.0015, 0.0652], ["O", 0.3316, 0.483, 0.9397], ["Mg", 0.0227, 0.4603, 0.533], ["Mg", 0.3462, 0.7751, 0.7157], ["O", 0.3574, 0.4536, 0.2932], ["O", 0.6757, 0.2047, 0.6979], ["Mg", 0.1423, 0.9253, 0.3594], ["O", 0.9692, 0.6166, 0.594], ["O", 0.8331, 0.2632, 0.4268]]}, "structure_after_r2scan": {"lattice_angstrom": [[11.393, -0.207, 0.017], [-0.207, 11.296, 0.088], [0.017, 0.088, 11.138]], "sites_fractional": [["Mg", 0.1456, 0.7262, 0.8568], ["O", 0.5862, 0.3182, 0.4446], ["O", 0.5449, 0.2723, 0.0495], ["O", 0.161, 0.5654, 0.7553], ["O", 0.048, 0.2186, 0.8684], ["O", 0.5129, 0.8378, 0.4407], ["O", 0.1898, 0.0876, 0.2087], ["Mg", 0.6432, 0.2181, 0.884], ["O", 0.7741, 0.6005, 0.4267], ["Mg", 0.8865, 0.2598, 0.2621], ["O", 0.6076, 0.7347, 0.2345], ["O", 0.8092, 0.5825, 0.7939], ["O", 0.3239, 0.6782, 0.5809], ["O", 0.4584, 0.6262, 0.7672], ["Mg", 0.3479, 0.8024, 0.457], ["O", 0.1196, 0.316, 0.5562], ["Mg", 0.3236, 0.0309, 0.6024], ["Mg", 0.1424, 0.6584, 0.3229], ["Mg", 0.9403, 0.8821, 0.9379], ["Mg", 0.0456, 0.4874, 0.097], ["O", 0.6519, 0.9661, 0.1004], ["Mg", 0.0163, 0.1894, 0.4696], ["Mg", 0.4914, 0.4124, 0.9635], ["Mg", 0.8036, 0.0638, 0.1011], ["Mg", 0.2802, 0.762, 0.1483], ["Mg", 0.5314, 0.59, 0.6125], ["Mg", 0.7949, 0.5708, 0.6124], ["Mg", 0.792, 0.8222, 0.7036], ["O", 0.1631, 0.5338, 0.4485], ["Mg", 0.0367, 0.9992, 0.1496], ["Mg", 0.192, 0.3735, 0.3845], ["Mg", 0.9294, 0.7275, 0.4455], ["Mg", 0.8306, 0.5591, 0.2511], ["O", 0.9734, 0.6514, 0.291], ["Mg", 0.6919, 0.3489, 0.1174], ["Mg", 0.6841, 0.4541, 0.8131], ["Hf", 0.3218, 0.4965, 0.7522], ["O", 0.1562, 0.8152, 0.6994], ["O", 0.6359, 0.0518, 0.4947], ["O", 0.0298, 0.0204, 0.4361], ["Mg", 0.8436, 0.6586, 0.9449], ["O", 0.3125, 0.7076, 0.3218], ["Hf", 0.6531, 0.7471, 0.4288], ["O", 0.3026, 0.2493, 0.4178], ["Mg", 0.762, 0.8263, 0.1859], ["O", 0.8941, 0.9133, 0.1111], ["Hf", 0.9093, 0.2877, 0.983], ["O", 0.9113, 0.3939, 0.653], ["O", 0.7814, 0.8585, 0.3621], ["O", 0.0957, 0.9746, 0.9867], ["Mg", 0.4022, 0.2004, 0.8228], ["Mg", 0.315, 0.1141, 0.3218], ["O", 0.9291, 0.1481, 0.6316], ["Mg", 0.1729, 0.3647, 0.9211], ["Hf", 0.577, 0.0523, 0.6709], ["O", 0.4302, 0.9301, 0.6903], ["O", 0.0055, 0.7206, 0.9548], ["O", 0.1586, 0.6156, 0.1399], ["Mg", 0.8045, 0.2636, 0.5895], ["Mg", 0.6629, 0.1865, 0.3725], ["O", 0.7552, 0.3491, 0.9378], ["Mg", 0.0295, 0.2755, 0.697], ["Mg", 0.8453, 0.0759, 0.7647], ["Mg", 0.0112, 0.74, 0.1366], ["O", 0.1702, 0.0666, 0.6597], ["O", 0.3889, 0.4379, 0.595], ["O", 0.4262, 0.1712, 0.6423], ["Mg", 0.8323, 0.0017, 0.4616], ["Mg", 0.4123, 0.9321, 0.9013], ["Hf", 0.1278, 0.0671, 0.8388], ["Mg", 0.3388, 0.554, 0.4572], ["O", 0.2947, 0.0764, 0.9035], ["O", 0.0077, 0.4346, 0.923], ["O", 0.891, 0.3961, 0.1397], ["Mg", 0.5255, 0.8347, 0.1095], ["Mg", 0.6377, 0.6064, 0.1128], ["O", 0.7798, 0.8069, 0.8815], ["O", 0.3037, 0.7777, 0.8928], ["Mg", 0.2918, 0.505, 0.1269], ["O", 0.89, 0.8648, 0.5702], ["Mg", 0.5017, 0.9966, 0.399], ["O", 0.9813, 0.9634, 0.7809], ["O", 0.671, 0.7179, 0.6213], ["Mg", 0.6449, 0.4764, 0.4115], ["Mg", 0.1447, 0.6699, 0.5905], ["O", 0.5258, 0.597, 0.4357], ["O", 0.6527, 0.4679, 0.6311], ["Mg", 0.6652, 0.9404, 0.9146], ["O", 0.5393, 0.0718, 0.8637], ["Mg", 0.5447, 0.3251, 0.6266], ["O", 0.9602, 0.1658, 0.123], ["O", 0.712, 0.9671, 0.7338], ["Mg", 0.2863, 0.2796, 0.5943], ["O", 0.5209, 0.3412, 0.8113], ["O", 0.1072, 0.7983, 0.4668], ["Mg", 0.6294, 0.6971, 0.8316], ["Mg", 0.4577, 0.6282, 0.2758], ["O", 0.1724, 0.3676, 0.0951], ["O", 0.4201, 0.6482, 0.11], ["O", 0.487, 0.1339, 0.2912], ["O", 0.8049, 0.1237, 0.93], ["O", 0.3154, 0.9759, 0.4326], ["O", 0.6652, 0.4761, 0.2299], ["O", 0.6034, 0.5544, 0.9488], ["Mg", 0.113, 0.235, 0.1848], ["Mg", 0.565, 0.1206, 0.1347], ["O", 0.264, 0.319, 0.7772], ["Mg", 0.4458, 0.318, 0.3454], ["Mg", 0.9725, 0.5262, 0.7664], ["O", 0.1336, 0.8541, 0.1991], ["Hf", 0.053, 0.9251, 0.6026], ["O", 0.8041, 0.6666, 0.1129], ["O", 0.5413, 0.8098, 0.9305], ["O", 0.3816, 0.9139, 0.0986], ["Mg", 0.4241, 0.6634, 0.9398], ["O", 0.0455, 0.2994, 0.3271], ["O", 0.7262, 0.1926, 0.1982], ["Mg", 0.2491, 0.0029, 0.069], ["O", 0.3352, 0.4851, 0.9394], ["Mg", 0.0237, 0.4618, 0.5271], ["Mg", 0.3482, 0.7766, 0.7201], ["O", 0.3587, 0.4606, 0.2933], ["O", 0.6775, 0.2067, 0.6967], ["Mg", 0.152, 0.9291, 0.3538], ["O", 0.9706, 0.6162, 0.5911], ["O", 0.8327, 0.1977, 0.4224]]}, "run_times": ["r²SCAN and HSE06 on the channel's crystal in our DFT code (4 atoms): 11 s on 16 vCPUs (Intel Xeon).", "melt, quench and vibrations of the glass with PET-MAD, 6 runs (126 atoms): 3,063 to 3,180 s each on 4 vCPUs (AMD EPYC).", "r²SCAN relaxation of the glass in our DFT code, 6 runs (126 atoms): 109 to 370 s each on 16 vCPUs (AMD EPYC, Intel Xeon).", "levels of the glass in our DFT code, once with HSE06 and twice with dielectric-dependent PBE0, 6 runs (126 atoms): 371 to 721 s each on 16 vCPUs (AMD EPYC).", "melt and quench of the insulator on the channel with PET-MAD, 10 runs (309 atoms): 768 to 3,282 s each on 16 vCPUs (AMD EPYC, Intel Xeon).", "r²SCAN relaxation of the stack in our DFT code, 10 runs (399 atoms): 414 to 1,823 s each on 16 vCPUs (Intel Xeon)."]}